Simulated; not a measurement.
{"formula": "C16H18CuO10", "space_group": "P-1", "property": "Bader charges", "method": {"name": "r²SCAN+rVV10, with Bader's analysis of the density", "program": "our DFT code", "known_error": "In our tests on over 100 crystals, our DFT code's and VASP's mean charges of an element differed by 0.01 e in the median, and by about 0.3 e at most, in perchlorates, where our DFT code's match a calculation with all the electrons."}, "notes": ["Sites are numbered by element in the order of the structure's list, and are given only where an element's atoms differ by 0.05 e or more.", "A Bader charge is not an oxidation state: in a salt it's usually smaller, and in an alloy it also counts how the atoms share the space.", "Our own script averages the atoms' charges, and gives any maximum of the density on a bond between two like atoms of a non-metal or metalloid to those atoms.", "The remaining notes are on the crystal's structure and ground state.", "r²SCAN binds monovalent Cu in oxides too weakly against divalent Cu and the metal, by about 0.1 eV for each Cu atom in our test against measurement. So it makes Cu₂O unstable against CuO and Cu, though the real one is stable.", "Without a U, the gap in r²SCAN+rVV10 of a compound with moments on an open d shell can be several times too narrow.", "r²SCAN+rVV10 can choose the wrong magnetic order, or give one to a crystal that really has none."], "caution": "The crystal's structure or ground state is in some doubt; see the notes after the results.", "values": {"mean_charges_e": {"Cu": 1.24, "H": 0.34, "C": 0.31, "O": -1.24}, "charges_of_unlike_sites_e": {"H1": 0.12, "H2": 0.08, "H3": 0.09, "H4": 0.11, "H5": 0.08, "H6": 0.65, "H7": 0.65, "H8": 0.64, "H9": 0.65, "C1": 1.7, "C2": -0.03, "C3": -0.02, "C4": -0.02, "C5": -0.03, "C6": -0.03, "C7": -0.03, "C8": 0.97, "O1": -1.21, "O2": -1.27, "O3": -1.24, "O4": -1.18, "O5": -1.29}, "mean_basin_volumes_Å3": {"Cu": 11.4, "H": 4.0, "C": 9.5, "O": 16.8}}, "structure": {"cell": {"a": 6.994, "b": 7.291, "c": 9.723, "alpha": 69.09, "beta": 83.21, "gamma": 61.45}, "sites": [["Cu", "1a", 0, 0, 0], ["H", "2i", 0.1902, 0.4924, 0.4393], ["H", "2i", 0.2146, 0.189, 0.1284], ["H", "2i", 0.228, 0.1521, 0.6459], ["H", "2i", 0.2667, 0.8433, 0.3341], ["H", "2i", 0.2765, 0.7852, 0.7365], ["H", "2i", 0.27, 0.4061, 0.9297], ["H", "2i", 0.3051, 0.0935, 0.9098], ["H", "2i", 0.3405, 0.4067, 0.7691], ["H", "2i", 0.4094, 0.8468, 0.0258], ["C", "2i", 0.1576, 0.572, 0.1469], ["C", "2i", 0.2007, 0.3609, 0.2715], ["C", "2i", 0.2051, 0.3511, 0.4171], ["C", "2i", 0.224, 0.1772, 0.2416], ["C", "2i", 0.2285, 0.1603, 0.5322], ["C", "2i", 0.2504, 0.9859, 0.3558], ["C", "2i", 0.2516, 0.9778, 0.5019], ["C", "2i", 0.2785, 0.7777, 0.6245], ["O", "2i", 0.1088, 0.7425, 0.1814], ["O", "2i", 0.1601, 0.5824, 0.0157], ["O", "2i", 0.2914, 0.9544, 0.9472], ["O", "2i", 0.3033, 0.6089, 0.6079], ["O", "2i", 0.3527, 0.3063, 0.8719]], "relaxed_in": "r²SCAN+rVV10", "starting_structure": "a measured one from the Crystallography Open Database"}, "ground_state": {"method": "r²SCAN+rVV10", "program": "our DFT code", "energy_above_hull_meV_per_atom": 171, "magnetic_order": "ferromagnetic", "kind_of_order_is_decided_in_this_method": false}, "notes_on_the_results": {"notes": ["The remaining notes are on the crystal's structure and ground state.", "Its volume ends 8% smaller than in the measured structure from which it began. The calculation leaves out thermal and zero-point expansion.", "The magnetic order is undecided, since the lowest states are too close to rank with confidence."]}, "run_times": {"this_property": ["Our DFT code, r²SCAN+rVV10 single point with Bader charges (45 atoms, 120 k-points, spin-polarised): 78 s on 16 vCPUs (AMD EPYC)."]}}